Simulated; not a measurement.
{"formula": "RhSi4P4", "space_group": "P1", "property": "plasma frequency and Fermi velocity", "method": {"name": "r²SCAN", "program": "The DFT code and BoltzTraP2 26.3.1", "known_error": "In our tests on 28 metals, its plasma frequencies missed the measured ones by 13% in the median and were mostly too high, most of all in the magnets Fe and FeSn, at 1.7 and 2.6 times the measured."}, "notes": ["BoltzTraP2 interpolated the bands from 2138 irreducible k-points. The sums over the Fermi surface are at 300 K, without spin–orbit coupling. The plasma frequency is Drude's, unscreened. All electrons are taken to have one mean free path λ, which isn't calculated. Correlations that make electrons heavier are left out."], "structure": {"cell": {"a": 4.974, "b": 5.701, "c": 6.215, "alpha": 84.54, "beta": 67.32, "gamma": 70.11}, "sites": [["Rh", "1a", 0, 0, 0], ["Si", "1a", 0.2357, 0.351, 0.4362], ["Si", "1a", 0.3571, 0.595, 0.8888], ["Si", "1a", 0.6753, 0.7741, 0.231], ["Si", "1a", 0.8463, 0.9741, 0.6923], ["P", "1a", 0.1665, 0.024, 0.3222], ["P", "1a", 0.3442, 0.236, 0.7605], ["P", "1a", 0.6202, 0.4199, 0.1263], ["P", "1a", 0.767, 0.6496, 0.5706]], "relaxed_in": "r²SCAN", "starting_structure": "a calculated one from the Alexandria database"}, "values": {"plasma_frequency_eV": 3.01, "rms_fermi_velocity_1e5_m_per_s": 3.89, "resistivity_times_mean_free_path_1e-16_ohm_m2": 22.9, "lowest_plasma_frequency_eV": 2.43, "highest_plasma_frequency_eV": 3.5, "resistivity_times_mean_free_path_along_best_axis_1e-16_ohm_m2": 18.2, "resistivity_times_mean_free_path_along_worst_axis_1e-16_ohm_m2": 30.4}, "ground_state": {"method": "r²SCAN", "program": "dft", "energy_above_hull_meV_per_atom": 77, "magnetic_order": "none"}, "notes_on_the_results": {"notes": ["The plasma frequency is 3.50 eV at 7° from [101], 3.01 at 19° from [1−10] and 2.43 at 10° from [11−1], with a root mean square of 3.01. On their own k-mesh, these sums have 0.39 states per eV and atom at the Fermi level.", "The resistivity times λ is 18.2 × 10⁻¹⁶ Ω m² at 7° from [101], 23.0 at 23° from [1−10] and 30.4 at 8° from [11−1], with a harmonic mean of 22.9."]}, "run_times": {"this_property": ["r²SCAN single point with band energies, 5 runs (9 atoms, 320 k-points): from 13 s (bands at 320 k-points) to 38 s (bands at 2,138 k-points) on 16 vCPUs (AMD EPYC), summing to 1.7 min.", "BoltzTraP2, band interpolation and Boltzmann transport, 3 runs (9 atoms, 4 bands): from 3 s (282 irreducible k-points) to 15 s (2,138 irreducible k-points) on 4 vCPUs (Intel Xeon), summing to 22 s.", "Together these used 29 vCPU-minutes."]}}